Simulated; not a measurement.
{"property": "hyperfine couplings of a paramagnetic defect, as ESR and ENDOR would see them", "host": "Hf₀.₅Zr₀.₅O₂ in hafnia's polar orthorhombic form, with Hf and Zr in alternate (001) planes", "formula": "HfZrO4", "defect": "Ag on a site of Hf", "symbol": "Ag_Hf", "charge": -2, "spin_S": "1/2", "method": "Every coupling is calculated by DFT, and not measured, in the plane-wave PAW program VASP 6.6.1 (a patched build), with the tensors as in Szász, Hornos, Marsman and Gali (Phys. Rev. B 88, 075202). Each is under its method's name: the screened hybrid HSE06; DD-PBE0, an unscreened hybrid with a share of 1/ε∞ = 0.205 of exact exchange (with ε∞ from r²SCAN in our DFT code); the meta-GGA r²SCAN; or the GGA PBEsol. With less exact exchange a trapped carrier tends to spread further. The cell has 144 sites, on r²SCAN's lattice from our DFT code, with the Γ point alone, a cutoff of 400 eV and the PAW files Ag_sv_GW, Hf_sv, O and Zr_sv_GW. The starting structure and the spin came from an earlier search over sites, shapes and spins, in r²SCAN and HSE06 in our DFT code. HSE06 relaxed it at that spin, aiming at forces under 0.05 eV/Å. Each method was then made self-consistent at that one structure and spin, from HSE06's orbitals. The contact term includes VASP's perturbative term for the core's polarisation at Ag and O, which VASP finds with a GGA's potential in every method. It leaves out the frozen core's polarisation at Hf and Zr. No quadrupole coupling is given for Hf, as the field gradient there depends too much on the PAW file or on spin–orbit coupling. The calculation is scalar-relativistic, with no spin–orbit coupling, and so has no g shift and no orbital term. It has no vibrations either. Nuclear spins, moments and abundances are from EasySpin's table, after Stone (IAEA INDC(NDS)-0658 and 0650).", "lab_check": "For transition-metal guests' own nuclei, the method missed its check against 28 measured couplings: HSE06's median error in a coupling's size was 39%, with 8 within 30%. DD-PBE0's was 39%, r²SCAN's 51% and PBEsol's 48%. Even the 16 d³ and d⁵ ions of V to Fe, which have little orbital moment, were all too small in size in HSE06, by 30 to 57%. The 5 d⁷ and d⁸ ions of Co, Ni and Cu, whose orbital term is left out, were all too large, by 15 to 216%. For nuclei other than transition-metal guests' own, the method passed its check against 73 measured couplings of 45 centres: HSE06's median error in a coupling's size was 7%, with 65 within 30%. DD-PBE0's was 7%, r²SCAN's 10% and PBEsol's 19%. HSE06's median error in 16 measured quadrupole couplings' sizes was 8%, and 58 of 71 centres had the point group of their source's model. Signs weren't checked, and many of the measured values were read from abstracts or from others' tables. Another 8 measured centres have no finished calculation.", "known_error": "In tests in HSE06 on a few centres, the largest coupling of the atom with the most spin changed by up to 7% in a cell twice as large (5 centres, in SiC, AlN, Si₃N₄ and HfO₂), by up to 3% with a higher cutoff and finer grids (9 centres), and by under 1% when relaxed further (10). In the first two of those tests, weaker couplings changed by up to 11% and 6%. All of those were at the Γ point. For five more centres in smaller cells of InGaZnO₄, In₂O₃ and ZnO, three of them at a mean-value point, the higher cutoff and finer grids changed none by over 4%. In narrower gaps the spin reaches further, and the errors are larger: for Se⁺ in Si, in PBEsol, 512 sites on a mesh changed the nearest Si's coupling by about 20%, and a weaker one by over a factor of two. Each PAW file was tested on a few small radicals or free ions, against all-electron X2C in PySCF in the same functional, with the coupling's operator by our own code. Each isotope below has VASP's error in a for the worst test with s-like spin, and for the worst with pure p or d spin, whose a comes from polarisation alone, where there was such a test. Those errors are percentages of the all-electron HSE06 value, and a positive one lies on the side away from zero. With p or d spin, much of r²SCAN's and PBEsol's difference from HSE06 in a is this error in the core's treatment, so b and the atoms' spins compare the functionals more fairly. The field gradients weren't tested in that way. Quadrupole couplings of B, Zn, Ga, Ge and In may be somewhat off. Searching 47 defects again, with three times the random moves, found a state that was over 0.1 eV lower at 5 of their 154 stable charges (3%), all in oxides.", "definitions": "Couplings are for H = S·A·I, with the state's whole spin S, and include the sign of the isotope's magnetic moment. The isotropic part a is the contact term. The axial part b is half of the dipolar principal value of largest size, so an axial tensor has a + 2b along its axis and a − b across it. At g = 2, 28.0 MHz splits a line by 1 mT. Vzz is the electric field gradient's principal value of largest size, and η is |Vxx − Vyy|/|Vzz|. In the methods other than HSE06, b and Vzz are from the principal values whose axes lie nearest to HSE06's. An atom's spin is the net spin, in electrons, of all the space that is nearer to it than to any other atom, so a vacancy's is shared among its neighbours. The parts by angular momentum are those within its PAW sphere, which misses much of a diffuse orbital and can take in some of a neighbour's. Places are in Å from the defect's middle. They and the axes are in the Cartesian frame of the primitive cell below. A small v is a vacancy.", "notes": ["Spin lies in the d shell of Ag. Except in high-spin d⁵ and octahedral d³, the missing orbital term can change its couplings by up to a factor of three, or even their sign.", "A small a of Zr is rough, and wasn't used in finding the point group. The couplings were calculated with VASP's fine grid doubled. "], "structure_in_HSE06": {"in_words": "One Ag lies on a 7-fold site of Hf, with 7 O at 2.10 to 2.67 Å.", "atoms_as_element_x_y_z_spin": ["Ag 0.00 0.00 0.00 0.53", "O -1.00 1.62 -0.87 0.13", "O 1.73 0.93 -0.90 0.12", "O -1.51 -1.14 1.15 0.09", "O 1.22 -1.51 1.18 0.09", "O 0.49 0.85 2.22 0.00", "O 1.18 -1.70 -1.49 0.00", "O -1.78 -1.30 -1.50 0.00"]}, "spin_on_all_atoms_by_element": {"HSE06": {"Ag": 0.53, "Hf": 0.01, "O": 0.46, "Zr": 0.0}, "DD-PBE0": {"Ag": 0.52, "Hf": 0.01, "O": 0.47, "Zr": 0.0}, "r²SCAN": {"Ag": 0.48, "Hf": 0.01, "O": 0.51, "Zr": 0.0}, "PBEsol": {"Ag": 0.44, "Hf": 0.01, "O": 0.54, "Zr": 0.01}}, "isotopes": {"¹⁰⁷Ag": {"I": "1/2", "γ/2π_MHz/T": -1.731, "natural_abundance_percent": 51.839, "tests_on_radicals": {"with pure d spin": {"all_electron_a_in_HSE06_MHz": 108, "VASP's_error_percent": {"HSE06": 2}}, "with s-like spin": {"all_electron_a_in_HSE06_MHz": -1759, "VASP's_error_percent": {"HSE06": 1, "r²SCAN": 1, "PBEsol": 0}}, "VASP's_error_in_b_in_HSE06_percent": 1}}, "¹⁷O": {"I": "5/2", "γ/2π_MHz/T": -5.774, "Q_barn": -0.0256, "natural_abundance_percent": 0.038, "tests_on_radicals": {"with s-like spin": {"all_electron_a_in_HSE06_MHz": -275, "VASP's_error_percent": {"HSE06": 3, "r²SCAN": 15, "PBEsol": 6}}, "with pure p spin": {"all_electron_a_in_HSE06_MHz": -58.8, "VASP's_error_percent": {"HSE06": 5, "r²SCAN": 69, "PBEsol": 19}}, "VASP's_error_in_b_in_HSE06_percent": 2}}, "¹⁷⁷Hf": {"I": "7/2", "γ/2π_MHz/T": 1.728, "Q_barn": 3.37, "natural_abundance_percent": 18.6, "tests_on_radicals": {"with pure d spin": "none", "with s-like spin": {"all_electron_a_in_HSE06_MHz": 511, "VASP's_error_percent": {"HSE06": 10, "r²SCAN": 10, "PBEsol": 12}}, "VASP's_error_in_b_in_HSE06_percent": -7}}, "⁹¹Zr": {"I": "5/2", "γ/2π_MHz/T": -3.975, "Q_barn": -0.176, "natural_abundance_percent": 11.22, "tests_on_radicals": {"with pure d spin": {"all_electron_a_in_HSE06_MHz": 241, "VASP's_error_percent": {"HSE06": 16, "r²SCAN": 58}}, "with s-like spin": {"all_electron_a_in_HSE06_MHz": -255, "VASP's_error_percent": {"HSE06": -12, "r²SCAN": -9, "PBEsol": -10}}, "VASP's_error_in_b_in_HSE06_percent": 0}}}, "about_the_shells": "No symmetry was imposed on the runs. The approximate point group has those of the crystal's operations that keep the nearby atoms within 0.07 Å (0.2 Å in a flexible network, if its bonds match), and the main spins and their couplings within 15%, in HSE06 or on a mesh if one was run. Spins and tensors are averaged over it, since the supercell and its k-point often have less symmetry than the defect. Where they split like nuclei by more than that, the group found is too low. A shell is the nuclei of one element that lie about as far from the defect's middle and whose principal values match within about 5% of the largest, by symmetry or by chance. Its values are their mean, and its place, neighbours and axis are those of one of them. Only the defect's own atoms, those with the most spin and the most strongly coupled are given, and none that lies nearly as close to the defect's image in the next cell. The values are for one frozen structure, whose spin can be gathered on fewer atoms than ESR finds. A real centre that hops or tunnels between like distortions shows their average, and one on another of the host's sites may differ.", "approximate_point_group": "C1", "shells": [{"nucleus": "¹⁰⁷Ag", "count": 1, "role": "the defect's own and the one with the most spin in HSE06", "place_Å": "0.00 0.00 0.00", "neighbours": "5 O at 2.10 to 2.43 Å", "spin_on_each_atom": {"HSE06": 0.532, "DD-PBE0": 0.518, "r²SCAN": 0.48, "PBEsol": 0.442}, "spin_in_its_sphere_in_HSE06": {"s": -0.005, "p": -0.003, "d": 0.549}, "isotropic_a_MHz": {"HSE06": 116, "DD-PBE0": 108, "r²SCAN": 106, "PBEsol": 59.5}, "core's_part_of_a_in_HSE06_MHz": 21.4, "axial_b_MHz": {"HSE06": 35.8, "DD-PBE0": 34.9, "r²SCAN": 31.5, "PBEsol": 30.1}, "principal_values_in_HSE06_MHz": [187, 82.5, 77.6], "axis_of_b_in_HSE06": "0.13 0.58 0.80"}, {"nucleus": "¹⁷O", "count": 1, "place_Å": "-1.00 1.62 -0.87", "from_the_nearest_atom_with_the_most_spin_Å": 2.1, "neighbours": "1 Hf at 2.06 Å, 1 Zr at 2.06 Å and 1 Ag at 2.10 Å", "spin_on_each_atom": {"HSE06": 0.128, "DD-PBE0": 0.129, "r²SCAN": 0.134, "PBEsol": 0.133}, "spin_in_its_sphere_in_HSE06": {"s": 0.008, "p": 0.111}, "isotropic_a_MHz": {"HSE06": -60.1, "DD-PBE0": -57.8, "r²SCAN": -61.7, "PBEsol": -47.7}, "core's_part_of_a_in_HSE06_MHz": 17.7, "axial_b_MHz": {"HSE06": -21.4, "DD-PBE0": -21.5, "r²SCAN": -22.1, "PBEsol": -20.7}, "principal_values_in_HSE06_MHz": [-103, -39.0, -38.4], "axis_of_b_in_HSE06": "-0.42 0.83 -0.36", "quadrupole_coupling_eQVzz/h_MHz": {"HSE06": -3.57, "DD-PBE0": -3.59, "r²SCAN": -3.51, "PBEsol": -3.62}, "η_in_HSE06": 0.63}, {"nucleus": "¹⁷O", "count": 1, "place_Å": "1.73 0.93 -0.90", "from_the_nearest_atom_with_the_most_spin_Å": 2.16, "neighbours": "1 Hf at 2.01 Å, 1 Zr at 2.10 Å and 1 Ag at 2.16 Å", "spin_on_each_atom": {"HSE06": 0.125, "DD-PBE0": 0.126, "r²SCAN": 0.13, "PBEsol": 0.131}, "spin_in_its_sphere_in_HSE06": {"s": 0.007, "p": 0.108}, "isotropic_a_MHz": {"HSE06": -55.4, "DD-PBE0": -53.3, "r²SCAN": -57.5, "PBEsol": -44.4}, "core's_part_of_a_in_HSE06_MHz": 17.2, "axial_b_MHz": {"HSE06": -20.8, "DD-PBE0": -20.9, "r²SCAN": -21.3, "PBEsol": -20.3}, "principal_values_in_HSE06_MHz": [-97.0, -34.9, -34.3], "axis_of_b_in_HSE06": "0.86 0.34 -0.37", "quadrupole_coupling_eQVzz/h_MHz": {"HSE06": -3.25, "DD-PBE0": -3.27, "r²SCAN": -3.23, "PBEsol": -3.33}, "η_in_HSE06": 0.79}, {"nucleus": "¹⁷O", "count": 1, "place_Å": "-1.51 -1.14 1.15", "from_the_nearest_atom_with_the_most_spin_Å": 2.21, "neighbours": "2 Zr at 2.12 to 2.19 Å, 1 Hf at 2.19 Å and 1 Ag at 2.21 Å", "spin_on_each_atom": {"HSE06": 0.088, "DD-PBE0": 0.09, "r²SCAN": 0.097, "PBEsol": 0.098}, "spin_in_its_sphere_in_HSE06": {"s": 0.006, "p": 0.076}, "isotropic_a_MHz": {"HSE06": -43.9, "DD-PBE0": -42.7, "r²SCAN": -46.3, "PBEsol": -37.5}, "core's_part_of_a_in_HSE06_MHz": 12.2, "axial_b_MHz": {"HSE06": -15.0, "DD-PBE0": -15.2, "r²SCAN": -16.0, "PBEsol": -15.5}, "principal_values_in_HSE06_MHz": [-74.0, -29.0, -28.9], "axis_of_b_in_HSE06": "0.61 0.58 -0.54", "quadrupole_coupling_eQVzz/h_MHz": {"HSE06": 1.29, "DD-PBE0": 1.31, "r²SCAN": 1.34, "PBEsol": 1.41}, "η_in_HSE06": 0.94}, {"nucleus": "¹⁷O", "count": 1, "place_Å": "1.22 -1.51 1.18", "from_the_nearest_atom_with_the_most_spin_Å": 2.28, "neighbours": "1 Hf at 2.12 Å, 2 Zr at 2.14 to 2.21 Å and 1 Ag at 2.28 Å", "spin_on_each_atom": {"HSE06": 0.092, "DD-PBE0": 0.094, "r²SCAN": 0.1, "PBEsol": 0.104}, "spin_in_its_sphere_in_HSE06": {"s": 0.005, "p": 0.08}, "isotropic_a_MHz": {"HSE06": -38.8, "DD-PBE0": -37.6, "r²SCAN": -41.7, "PBEsol": -33.0}, "core's_part_of_a_in_HSE06_MHz": 13.1, "axial_b_MHz": {"HSE06": -15.9, "DD-PBE0": -16.1, "r²SCAN": -16.8, "PBEsol": -16.4}, "principal_values_in_HSE06_MHz": [-70.6, -23.0, -22.9], "axis_of_b_in_HSE06": "-0.56 0.62 -0.55", "quadrupole_coupling_eQVzz/h_MHz": {"HSE06": -0.85, "DD-PBE0": -0.9, "r²SCAN": -0.97, "PBEsol": -1.17}, "η_in_HSE06": 0.85}, {"nucleus": "¹⁷O", "count": 1, "place_Å": "-1.64 3.96 -1.37", "from_the_nearest_atom_with_the_most_spin_Å": 4.5, "neighbours": "2 Zr at 2.11 to 2.29 Å and 2 Hf at 2.15 to 2.24 Å", "spin_on_each_atom": {"HSE06": 0.01, "DD-PBE0": 0.011, "r²SCAN": 0.013, "PBEsol": 0.015}, "spin_in_its_sphere_in_HSE06": {"p": 0.009}, "isotropic_a_MHz": {"HSE06": -3.7, "DD-PBE0": -3.71, "r²SCAN": -4.83, "PBEsol": -3.81}, "core's_part_of_a_in_HSE06_MHz": 1.41, "axial_b_MHz": {"HSE06": -1.84, "DD-PBE0": -1.92, "r²SCAN": -2.31, "PBEsol": -2.47}, "principal_values_in_HSE06_MHz": [-7.38, -1.88, -1.85], "axis_of_b_in_HSE06": "-0.24 0.97 -0.05", "quadrupole_coupling_eQVzz/h_MHz": {"HSE06": -1.53, "DD-PBE0": -1.52, "r²SCAN": -1.55, "PBEsol": -1.45}, "η_in_HSE06": 0.27}, {"nucleus": "¹⁷⁷Hf", "count": 1, "place_Å": "-2.67 2.56 -0.11", "from_the_nearest_atom_with_the_most_spin_Å": 3.7, "neighbours": "7 O at 2.05 to 2.26 Å", "spin_on_each_atom": {"HSE06": 0.001, "DD-PBE0": 0.002, "r²SCAN": 0.002, "PBEsol": 0.003}, "spin_in_its_sphere_in_HSE06": {"d": 0.001}, "isotropic_a_MHz": {"HSE06": 2.14, "DD-PBE0": 2.47, "r²SCAN": 2.3, "PBEsol": 3.37}, "axial_b_MHz": {"HSE06": 0.79, "DD-PBE0": 0.82, "r²SCAN": 0.88, "PBEsol": 0.98}, "principal_values_in_HSE06_MHz": [3.72, 1.5, 1.19], "axis_of_b_in_HSE06": "0.66 -0.47 -0.59"}, {"nucleus": "⁹¹Zr", "count": 1, "place_Å": "-0.39 -2.44 2.38", "from_the_nearest_atom_with_the_most_spin_Å": 3.44, "neighbours": "7 O at 2.05 to 2.24 Å", "spin_on_each_atom": {"HSE06": -0.002, "DD-PBE0": -0.002, "r²SCAN": -0.002, "PBEsol": -0.001}, "spin_in_its_sphere_in_HSE06": {"s": -0.001, "d": -0.001}, "isotropic_a_MHz": {"HSE06": 2.64, "DD-PBE0": 2.64, "r²SCAN": 2.99, "PBEsol": 3.28}, "axial_b_MHz": {"HSE06": -0.28, "DD-PBE0": -0.28, "r²SCAN": -0.29, "PBEsol": -0.29}, "principal_values_in_HSE06_MHz": [3.07, 2.76, 2.09], "axis_of_b_in_HSE06": "0.83 -0.42 0.38", "quadrupole_coupling_eQVzz/h_MHz": {"HSE06": -19.1, "DD-PBE0": -19.1, "r²SCAN": -18.9, "PBEsol": -18.9}, "η_in_HSE06": 0.29}], "agreement_between_methods": {"about": "Each is against HSE06. The overlap is 1 − Σ|s − s′|/Σ(|s| + |s′|) over all atoms, and is 1 where their spins are the same. The counts and the mean are over the shells above that have a principal value of 5 MHz or more in HSE06, and the mean is of the changes' sizes, in the principal value whose axis lies nearest to that of HSE06's largest. DD-PBE0 has nearly HSE06's share of exact exchange in this host, so their agreement is little test.", "DD-PBE0": {"overlap_of_the_atoms'_spins": 0.99, "shells_with_the_same_sign_of_a": "6 of 6", "same_strongest_shell": true, "mean_change_in_the_largest_principal_value_percent": 2}, "r²SCAN": {"overlap_of_the_atoms'_spins": 0.95, "shells_with_the_same_sign_of_a": "6 of 6", "same_strongest_shell": true, "mean_change_in_the_largest_principal_value_percent": 9}, "PBEsol": {"overlap_of_the_atoms'_spins": 0.91, "shells_with_the_same_sign_of_a": "6 of 6", "same_strongest_shell": true, "mean_change_in_the_largest_principal_value_percent": 16}}, "host_crystal": {"space_group": "Pc", "primitive_cell_Å": ["0.0000 5.0511 0.0000", "-0.0077 0.0000 5.0781", "5.2654 0.0000 -0.0080"], "supercell_matrix": [[-2, 1, -1], [1, -2, -1], [-1, -2, 1]], "nearest_image_Å": 12.5}, "run_times": ["a rough start in PBEsol or PBEsol+U, an HSE06 relaxation, and the couplings in HSE06 and then in the three other methods, in VASP (144 atoms): 16,536 s on 16 vCPUs (AMD EPYC)."]}